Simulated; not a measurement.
{"formula": "Y2ScCu4Si4", "space_group": "Immm", "property": "relaxed structure and formation energy", "method": {"name": "r²SCAN", "program": "dft", "known_error": "On alloys and other crystals with few anions or none in our tests, it missed measured formation enthalpies by 0.05 eV per atom and volumes by 1.5% on average. Its competing phases and elements may have used any of our builds. Put on one zero, their energies agreed within 0.13 meV per atom in nine of ten, but about one magnetic run in fifty ended in another state."}, "notes": ["A learned potential took the relaxation's first steps, and DFT finished it. No distortion of lower symmetry was looked for, except any that an order of spins or orbitals brings, so the crystal may be unstable against one.", "The hull is built from a list of measured and predicted phases of these elements, in the same method. Most of those were relaxed by a learned potential and then loosely by DFT, which in a few left the potential's cell as it was.", "In our tests the cohesive energies of 22 transition metals missed by 0.4 eV per atom on average, and a compound carries its elements' errors in proportion.", "The states at the Fermi level are averaged over about 0.1 eV.", "A label such as Si1 counts that element's sites, in the structure's order.", "The formation energy is relative to hcp Y (ferromagnetic in r²SCAN, unlike the real metal; the moments lower that metal by about 40 meV per Y atom), hcp Sc (ferromagnetic in r²SCAN, unlike the real metal; the moments lower that metal by about 40 meV per Sc atom), fcc Cu and diamond Si.", "Our list of phases has no other structure of this formula, so none was compared."], "structure": {"cell": {"a": 4.107, "b": 6.403, "c": 13.527}, "sites": [["Y", "4i", 0, 0, 0.37], ["Sc", "2b", 0, 0.5, 0.5], ["Cu", "8l", 0, 0.1903, 0.1686], ["Si", "4g", 0, 0.3084, 0], ["Si", "4j", 0.5, 0, 0.2128]], "relaxed_in": "r²SCAN", "before_relaxation": {"source": "a calculated one from the Open Quantum Materials Database", "space_group": "Immm", "cell": {"a": 4.106, "b": 6.425, "c": 13.528}, "sites": [["Y", "4i", 0, 0, 0.371], ["Sc", "2b", 0, 0.5, 0.5], ["Cu", "8l", 0, 0.1912, 0.169], ["Si", "4g", 0, 0.3079, 0], ["Si", "4j", 0.5, 0, 0.2126]]}}, "values": {"formation_energy_eV_per_atom": -0.646, "energy_above_hull_meV_per_atom": 34, "cohesive_energy_eV_per_atom": 4.87, "band_gap_eV": 0.0, "states_at_fermi_level_per_eV_per_atom": 0.19, "unenhanced_sommerfeld_coefficient_mJ_per_K2_per_mol_of_atoms": 0.46, "density_g_per_cm3": 5.5, "volume_Å3_per_atom": 16.17, "magnetic_order": "none", "dimensions_of_bonding": 3, "is_polar": false, "nearest_neighbours_Å": {"Cu–Si": 2.4, "Sc–Si": 2.85, "Y–Cu": 2.9}, "neighbours": {"Y": "6 Cu (4 at 2.90 and 2 at 2.98 Å), 6 Si (2 at 2.96 and 4 at 2.97 Å), 1 Y at 3.52 Å and 2 Sc at 3.65 Å [2 more Si at 3.39 Å]", "Sc": "6 Si (4 at 2.85 and 2 at 2.88 Å), 8 Cu at 3.30 Å and 4 Y at 3.65 Å", "Cu": "4 Si (1 at 2.40, 2 at 2.46 and 1 at 2.55 Å), 1 Cu at 2.44 Å, 3 Y (2 at 2.90 and 1 at 2.98 Å) and 2 Sc at 3.30 Å [2 more Cu at 3.11 Å]", "Si1": "2 Cu at 2.40 Å, 1 Si at 2.45 Å, 2 Sc at 2.85 Å and 4 Y at 2.97 Å", "Si2": "6 Cu (4 at 2.46 and 2 at 2.55 Å), 1 Sc at 2.88 Å and 2 Y at 2.96 Å [2 more Y at 3.39 Å]"}, "lowest_mixture_of_other_formulas": [{"formula": "YSc2Cu4Si4", "space_group": "Immm", "share_of_atoms": 0.5, "formation_energy_eV_per_atom": -0.67, "structure_is_from": "OQMD"}, {"formula": "YCuSi", "space_group": "P6_3/mmc", "share_of_atoms": 0.273, "formation_energy_eV_per_atom": -0.736, "structure_is_from": "the Materials Project"}, {"formula": "YCu2Si2", "space_group": "I4/mmm", "share_of_atoms": 0.227, "formation_energy_eV_per_atom": -0.632, "structure_is_from": "the Materials Project"}], "energy_above_that_mixture_meV_per_atom": 34}, "notes_on_the_results": {"notes": ["No lower state came from starting with parallel or opposed spins."]}, "run_times": {"relaxation_and_ground_state": ["The learned potential PET-MAD, first guess at the structure, which DFT may not use (11 atoms): 12 s on 4 vCPUs (AMD EPYC).", "r²SCAN single point, 9 runs (11 atoms): from 11 s (48 k-points, spin-polarised) to 23 s (480 k-points) on 4 vCPUs (AMD EPYC), summing to 2.4 min.", "r²SCAN single point, 4 runs (22 atoms, spin-polarised, light settings): from 17 s (96 k-points) to 27 s (120 k-points) on 16 vCPUs (AMD EPYC), summing to 82 s.", "r²SCAN relaxation (11 atoms, 240 k-points, 6 steps): 11 s on 16 vCPUs (AMD EPYC).", "r²SCAN single point with band energies (11 atoms, 240 k-points, bands at 210 k-points): 23 s on 16 vCPUs (Intel Xeon).", "Together these used 41 vCPU-minutes."]}}